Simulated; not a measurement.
{"formula": "NaLi2AsO4", "space_group": "Pmn2_1", "property": "electronic permittivity and Born charges", "method": {"name": "HSE06 perturbation theory, with the ions held, on the structure from r²SCAN", "program": "dft", "known_error": "In our tests of HSE06 on 19 crystals without moments, the electronic permittivity was typically 2% from the measured one, and at worst 35% too low."}, "notes": ["The indices and the reflectance, at normal incidence, hold well below the gap and above the vibrations, and the polarisability is by Clausius and Mossotti's relation. A single permittivity is a mean over directions, and the single index and the reflectance follow from the mean electronic permittivity. The principal indices are listed lowest first, and the birefringence is their spread.", "Tensors have x along a and y in the plane of a and b, and a Born tensor is that of the atom at its site's listed position, with a row for each direction of the field. An element's sites are numbered in the structure's order.", "The structure's stability wasn't tested in HSE06.", "The remaining notes are on the crystal's structure and ground state.", "The gap in r²SCAN is typically 20 to 30% too narrow, by our tests."], "structure": {"cell": {"a": 6.999, "b": 5.174, "c": 5.025}, "sites": [["Na", "2a", 0, 0.2149, 0], ["Li", "4b", 0.2497, 0.3209, 0.4847], ["As", "2a", 0, 0.8105, 0.4751], ["O", "2a", 0, 0.1332, 0.5384], ["O", "2a", 0, 0.7691, 0.1399], ["O", "4b", 0.1977, 0.6722, 0.6044]], "relaxed_in": "r²SCAN", "starting_structure": "a calculated one from the Materials Project"}, "values": {"electronic_permittivity": 2.52, "refractive_index": 1.59, "principal_refractive_indices": [1.58, 1.59, 1.592], "birefringence": 0.012, "reflectance_below_the_gap": 0.052, "electronic_polarisability_Å3_per_formula_unit": 7.3, "electronic_permittivity_tensor": [[2.5, 0, 0], [0, 2.53, 0], [0, 0, 2.53]], "born_charges_e": [{"site": "Na", "mean": 1.09, "tensor": [[1.11, 0, 0], [0, 1.07, -0.02], [0, -0.05, 1.1]]}, {"site": "Li", "mean": 1.04, "tensor": [[1.04, -0.08, -0.1], [0.08, 1.05, 0.05], [0.11, -0.04, 1.04]]}, {"site": "As", "mean": 3.1, "tensor": [[3.07, 0, 0], [0, 3.04, 0], [0, -0.03, 3.18]]}, {"site": "O1", "mean": -1.55, "tensor": [[-1.34, 0, 0], [0, -2.03, -0.13], [0, -0.12, -1.29]]}, {"site": "O2", "mean": -1.56, "tensor": [[-1.35, 0, 0], [0, -1.24, -0.11], [0, -0.12, -2.08]]}, {"site": "O3", "mean": -1.58, "tensor": [[-1.78, 0.34, -0.29], [0.26, -1.48, 0.08], [-0.3, 0.1, -1.49]]}]}, "ground_state": {"method": "r²SCAN", "program": "dft", "energy_above_hull_meV_per_atom": 0, "magnetic_order": "none"}, "run_times": {"this_property": ["HSE06 single point (16 atoms, 3×3×3 k-mesh): 13 s on 16 vCPUs (AMD EPYC).", "HSE06 DFPT permittivity and Born charges with their ground state (16 atoms, 3×3×3 k-mesh, further k-points of its own for the field's response): 51 s on 16 vCPUs (AMD EPYC).", "Together these used 17 vCPU-minutes."]}}